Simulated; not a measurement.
{"formula": "Sc2ReSi2", "space_group": "P4/mbm", "property": "electric field gradients and quadrupole couplings", "method": {"name": "r²SCAN", "program": "dft", "known_error": "In our tests on 74 crystals, 83 quadrupole couplings of various elements lay typically 10% from the measured ones, and within 25% four times in five, though small ones can be far off."}, "notes": ["The gradients are for atoms at rest. Vzz is the tensor's principal value of largest size. A coupling is the size of eQVzz/h, for the isotope's tabulated quadrupole moment Q (Stone, IAEA, INDC(NDS)-0833, 2021). The gradients are calculated with harder PAW data than usual, which can change the gradients at elements other than Re by about a tenth.", "Spin–orbit coupling is left out, which can move the gradients at and beside Re. In our tests it moved some heavy elements' by next to nothing, and Bi's in Bi₂Se₃ by over half."], "caution": "Some of these results are doubtful; see the notes after them.", "values": {"sites": {"Sc": {"Vzz_1e21_V_per_m2": -1.58, "asymmetry": 0.5, "isotope": "45Sc", "quadrupole_coupling_size_MHz": 8.43, "highest_NQR_line_MHz": 1.76}, "Re": {"Vzz_1e21_V_per_m2": 33.9, "asymmetry": 0.0, "Vzz_axis": "along c", "isotope": "187Re", "quadrupole_coupling_size_MHz": 1590, "highest_NQR_line_MHz": 477}, "Si": {"Vzz_1e21_V_per_m2": 1.63, "asymmetry": 0.84}}}, "structure": {"cell": {"a": 6.529, "c": 3.878}, "sites": [["Sc", "4g", 0.176, 0.676, 0], ["Re", "2b", 0, 0, 0.5], ["Si", "4h", 0.3704, 0.8704, 0.5]], "relaxed_in": "r²SCAN", "starting_structure": "a calculated one from the Alexandria database"}, "ground_state": {"method": "r²SCAN", "program": "dft", "energy_above_hull_meV_per_atom": 6, "magnetic_order": "none"}, "notes_on_the_results": {"notes": ["By Löwdin's projections, Re's d orbitals hold 6.20 electrons, and dxy + dx²−y² − (dxz + dyz)/2 − dz² is +0.04, with z along the axis of Vzz. These counts move charge from anions to cations, so they compare only between sites with like neighbours, and to about 0.03 electron. A positive imbalance makes Vzz more positive, but uneven p orbitals, which aren't counted, often outweigh it.", "At Sc and Si, a coarser mesh of k-points may change the gradient by up to a quarter, or by 0.04 × 10²¹ V/m² where it is small.", "Where the asymmetry is near 1, Vzz's sign and axis say little."]}, "run_times": {"this_property": ["r²SCAN single point with electric field gradients (10 atoms, 2,268 k-points, 800 eV cutoff): 73 s on 16 vCPUs (Intel Xeon).", "r²SCAN single point with electric field gradients (10 atoms, 1,078 k-points, 800 eV cutoff): 71 s on 4 vCPUs (Intel Xeon).", "r²SCAN single point (10 atoms, 512 k-points): 24 s on 4 vCPUs (Intel Xeon).", "Together these used 26 vCPU-minutes."]}}